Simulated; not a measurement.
{"film": "amorphous In–Al–Zn oxide (In:Al:Zn = 3:1:2)", "atoms_in_a_cell": {"In": 33, "Al": 11, "Zn": 22, "O": 88}, "method": "Plane-wave PAW calculations in our DFT code, on periodic amorphous cells of 52 to 72 metal atoms, which a learned potential quenched and r²SCAN relaxed. The other methods are single points there, and the nuclei are at rest. DD-PBE0 has 1/ε∞ of exact exchange, and HISS is a double range-separated hybrid. DD-RSH-CAM has Thomas and Fermi's range here, counting any filled outer d shells, which isn't fitted to ε(q) as the published method's is. In the gaps that share is 0.274 and that range 1.27 Å⁻¹, while for ε∞ DD-PBE0's share is 1.11 over r²SCAN's ε∞ of the cell. The structures are from the one k-point (¼, ¼, ¼), and the levels and masses from a 2×2×2 mesh that includes Γ. Permittivities are by perturbation theory, with the field on a shifted 2×2×2 mesh in r²SCAN, and at that one k-point in DD-PBE0, which lowered a hybrid's ε∞ by 1% in a cell of InGaZnO₄. The middle of the smooth cutoff is at 540 eV, or 510 in the hybrids and 570 in TASK, and the ageing's trials were at 330.", "film's_making": "The film is modelled by 6 cubic and periodic cells of 154 atoms, with no surface and no hydrogen of their own. They're fully oxidised (In at +3, Al at +3, Zn at +2), so no cation dopes them, and they have no carriers. A learned potential cooled each from a melt, at 30 K/ps from 1,900 to 700 K, at no pressure. Its cations began mixed at random, and cells so small can't show whether they would separate. r²SCAN relaxed the cells to zero pressure, though a cube keeps a shear stress, mostly of 1 to 2 GPa, and aged them: it put a vacancy (neutral, and +2) or a proton at each O, or a hydride beside each metal atom, relaxed, undid that and relaxed again, and kept forms that were over 0.04 eV lower with no O–O or metal–metal bond. A wider search can still find lower ones. A sputtered or ALD film isn't made so, and its structure may differ.", "definitions": "The gap is from the highest filled level to the lowest empty one. The former is a localised tail state, so it isn't a Tauc gap. An edge's zero is the electrostatic potential within 0.5 Å of the O nuclei, less the free atom's, as a mean. It depends on the PAW datasets, so only changes between films in one method mean anything. Those aren't band offsets, since the zero moves with O's neighbours, as a core level does. The mass is the mean of three at the conduction band's minimum, with no carriers. The ions' part is harmonic and at fixed strain, and one soft mode can raise it greatly, so a film's is its cells' median. A metal atom is bonded to each O within 2.65 Å for In, 2.35 Å for Al and 2.5 Å for Zn. The number of atoms that a state is spread over is the inverse of the sum of their shares' squares. Bragg strength is the mean of the three largest |⟨exp(ik·r)⟩|², and crystal-like atoms are counted by Steinhardt's q₆, each for the more ordered of the cations and the anions. A cell that passed 0.35 or 25% was dropped.", "known_errors": "The following tests are of the same methods in amorphous In–Ga–Zn oxides, and not in this film. In one cell of InGaZnO₄, Γ alone gave gaps within 0.05 eV (1.1%) of this mesh's in r²SCAN, TASK, HSE06, PBE0, DD-RSH-CAM and G₀W₀, and finer meshes raised r²SCAN's ε∞ by 0.4%. G₀W₀'s gap there, at Γ, was 21% wider from HSE06 than from r²SCAN. Before any ageing, eight cells of InGaZnO₄ that were three times as large had mean gaps at Γ 11 ± 4% narrower in r²SCAN and 7 ± 2% in HSE06 than eight of 168 atoms (with standard errors). So the gap isn't converged in size, probably since a larger cell holds a deeper tail state. In r²SCAN those cells were 1.3 ± 0.8% denser, and their mean bonds 0.1 to 0.2% longer. For ten cells drawn at random across the films, r²SCAN in VASP (at 600 eV, with its own PAW datasets) gave gaps at Γ 1.2 to 2.7% narrower than our DFT code's, and pressures of 0.8 to 1.1 GPa, which our DFT code's stiffnesses turn into 0.8 to 1.2% more volume. With harder datasets, at 750 eV and Γ alone, one of them had −0.6 GPa.", "lab_check": "Measured amorphous oxides with Sn, Si or Mg were compared with the nearest of our films, or with a mean of two. Films with W, Al, Hf or any other added cation weren't checked, nor were any masses, edges or permittivities. Four densities, of In–Si and In–Sn oxides, were 7.2% off in r²SCAN (root mean square), and their changes by 60% of the measured ones, which misses our bars of 5 and 50%. In–Si's three were 5 to 9% too high and In–Sn's 4% too low, but they were measured in different ways. With no bar set, ours were 16 and 21% denser than an ALD Sn–Zn oxide and SnO₂ from solution. The peaks of nine In–O, Sn–O and Zn–O bond lengths were 0.8% off (root mean square), within our bar of 2%. Against six measured gaps of oxides with Sn or Mg, HSE06's were 17 to 45% too narrow (31% on average), which misses our bar of 15%, r²SCAN's 63% and TASK's 36%, while DD-RSH-CAM's were on average 18% too wide. HISS's and DD-PBE0's were 12 and 15% off, either way (root mean squares). No method gave the changes from film to film better than guessing none, though the papers' ways of reading a gap differ by about as much as their films do. A measured gap is an extrapolated onset, which leaves out the tail states that set these.", "cell": 2, "structure_in_r²SCAN": {"cube's_side_Å": 12.5392, "positions_Å": ["In 3.681 0.280 6.423", "In 8.418 10.475 7.886", "In 12.104 5.197 11.603", "In 4.191 8.284 12.099", "In 6.509 8.982 1.702", "In 10.432 7.330 6.908", "In 7.568 6.049 2.839", "In 2.238 9.542 5.536", "In 0.626 0.709 5.905", "In 2.835 5.995 9.962", "In 2.062 6.102 4.349", "In 6.447 3.017 4.863", "In 11.327 10.887 10.534", "In 0.448 4.339 2.122", "In 4.348 4.810 2.298", "In 0.414 8.091 9.340", "In 4.953 11.518 10.478", "In 10.371 6.813 1.160", "In 1.246 12.263 9.599", "In 5.578 9.907 6.862", "In 9.875 1.378 6.281", "In 1.521 2.866 8.909", "In 8.925 3.789 11.369", "In 9.932 10.343 1.789", "In 5.760 4.946 11.896", "In 8.636 8.774 4.779", "In 11.669 1.192 2.930", "In 2.652 2.863 12.119", "In 11.881 10.141 6.941", "In 12.467 4.186 6.016", "In 12.182 1.881 11.628", "In 6.843 1.247 11.311", "In 3.094 1.996 3.163", "Al 3.317 9.570 9.043", "Al 8.508 1.231 3.144", "Al 9.786 3.835 2.076", "Al 3.370 3.458 6.281", "Al 6.957 7.298 7.025", "Al 4.762 2.162 8.843", "Al 10.816 3.391 8.895", "Al 5.411 4.772 7.796", "Al 4.735 11.135 3.799", "Al 9.615 0.734 9.678", "Al 10.034 7.776 10.378", "Zn 4.180 0.131 1.025", "Zn 0.070 11.586 0.958", "Zn 3.674 7.266 7.086", "Zn 10.730 11.422 4.480", "Zn 7.821 7.261 12.042", "Zn 7.783 2.939 8.289", "Zn 7.267 11.916 5.149", "Zn 2.236 10.511 12.424", "Zn 1.832 11.795 3.355", "Zn 6.443 2.767 1.519", "Zn 2.841 9.009 2.383", "Zn 6.585 8.760 10.092", "Zn 8.637 4.896 5.902", "Zn 10.858 5.983 4.255", "Zn 6.995 11.887 1.360", "Zn 0.740 7.881 1.107", "Zn 8.247 5.830 9.170", "Zn 9.829 0.450 0.259", "Zn 8.389 10.500 11.562", "Zn 6.871 0.307 7.927", "Zn 5.021 7.806 4.225", "Zn 12.172 8.627 3.658", "O 7.122 8.554 8.246", "O 3.062 11.265 9.434", "O 10.623 7.835 4.635", "O 2.154 11.711 5.550", "O 9.794 6.928 8.871", "O 4.690 9.324 10.134", "O 6.093 10.834 2.776", "O 1.380 7.796 3.019", "O 8.586 8.692 10.773", "O 11.712 0.897 0.811", "O 9.911 9.458 6.881", "O 6.293 11.074 8.499", "O 0.109 5.272 4.109", "O 6.285 5.172 1.473", "O 4.085 5.830 8.238", "O 8.391 12.438 6.745", "O 11.314 3.204 2.658", "O 4.053 6.226 3.740", "O 9.926 0.951 4.159", "O 4.880 1.191 10.312", "O 8.368 7.358 1.329", "O 3.387 2.930 7.985", "O 12.408 6.083 1.024", "O 9.288 10.420 3.777", "O 8.202 2.972 6.376", "O 0.211 10.584 8.805", "O 12.312 8.066 7.399", "O 10.574 5.268 6.139", "O 10.052 4.310 0.433", "O 7.807 1.264 9.315", "O 3.843 9.589 4.103", "O 4.022 11.172 12.355", "O 10.228 11.090 12.330", "O 5.054 4.024 6.203", "O 2.578 3.980 10.347", "O 11.429 0.463 10.230", "O 5.166 11.587 5.480", "O 1.495 1.568 10.633", "O 4.499 8.346 1.650", "O 2.769 1.484 1.122", "O 8.765 0.139 1.815", "O 10.244 1.818 8.338", "O 8.015 10.179 0.964", "O 5.919 3.499 8.909", "O 11.560 11.561 2.662", "O 4.384 6.382 11.260", "O 1.038 1.009 3.742", "O 2.455 8.074 9.255", "O 3.750 12.409 3.086", "O 6.001 0.952 0.829", "O 9.426 11.446 9.504", "O 5.133 2.977 3.124", "O 5.198 1.112 7.495", "O 6.279 8.432 12.077", "O 5.463 7.784 6.202", "O 7.361 4.840 4.478", "O 6.922 7.954 3.574", "O 9.696 5.471 2.805", "O 0.237 9.882 5.019", "O 2.111 8.535 12.449", "O 7.124 1.070 4.209", "O 9.215 1.542 11.341", "O 11.393 12.095 6.156", "O 8.407 7.085 6.068", "O 9.160 4.069 9.209", "O 11.405 8.827 10.457", "O 12.356 3.821 8.125", "O 6.998 3.196 12.059", "O 1.538 0.930 7.798", "O 11.341 8.634 1.760", "O 2.020 4.527 5.978", "O 2.371 4.074 2.860", "O 0.739 6.226 10.257", "O 7.589 5.639 11.005", "O 6.910 5.699 7.741", "O 4.205 3.972 0.369", "O 10.396 6.559 11.595", "O 3.579 9.541 7.296", "O 0.658 3.572 0.114", "O 7.392 10.081 5.875", "O 3.208 2.001 5.302", "O 6.871 11.690 11.370", "O 8.381 2.837 2.406", "O 11.293 3.499 10.598", "O 0.666 11.320 11.619", "O 1.655 10.614 1.875", "O 2.330 7.519 5.823", "O 11.792 2.274 5.695"], "greatest_shear_stress_from_being_held_cubic_GPa": 1.7}, "network_in_r²SCAN": {"percent_of_atoms_by_their_number_of_bonds": {"In": {"5": 52, "6": 48}, "Al": {"4": 91, "5": 9}, "Zn": {"4": 91, "5": 9}, "O": {"3": 41, "4": 59}}, "bonds'_quartiles_Å": {"In–O": [2.096, 2.148, 2.221], "Al–O": [1.754, 1.765, 1.784], "Zn–O": [1.938, 1.992, 2.056]}, "percent_of_linked_polyhedra_that_share": {"a corner": 81, "an edge": 18, "a face": 1}, "radius_of_a_cell's_widest_void_to_the_nuclei_Å": 2.6, "Bragg_strength": 0.22, "percent_of_crystal-like_atoms": 0, "mean_Bader_charges_e": {"In": 1.94, "Al": 2.57, "Zn": 1.3, "O": -1.37}}, "edge_states_in_HSE06": {"highest_filled": {"atoms_that_it_is_spread_over": 12, "percent_on": {"In": 2, "Al": 1, "Zn": 13, "O": 84}}, "lowest_empty": {"atoms_that_it_is_spread_over": 134, "percent_on": {"In": 32, "Al": 4, "Zn": 13, "O": 51}}}, "warnings_on_these_values": ["permittivities: soft_polar_mode", "DD-PBE0's ε∞: coarse_field_mesh"], "values": {"gap, in eV": {"r²SCAN": 1.33, "TASK": 2.27, "HSE06": 2.41, "HISS": 3.33, "DD-PBE0": 3.34, "DD-RSH-CAM": 4.12}, "valence edge against a reference at the O atoms, in eV": {"r²SCAN": -10.26, "TASK": -10.78, "HSE06": -11.09, "HISS": -12.11, "DD-PBE0": -11.67, "DD-RSH-CAM": -12.49}, "conduction edge against a reference at the O atoms, in eV": {"r²SCAN": -8.94, "TASK": -8.51, "HSE06": -8.67, "HISS": -8.78, "DD-PBE0": -8.33, "DD-RSH-CAM": -8.36}, "electron's effective mass, in m₀": {"r²SCAN": 0.241, "TASK": 0.296, "HSE06": 0.263}, "optical permittivity ε∞": {"r²SCAN": 4.06, "DD-PBE0": 3.63}, "ions' part of the static permittivity": {"r²SCAN": 10.8}, "density, in g/cm³": {"r²SCAN": 5.84}, "mean In–O bond, in Å": {"r²SCAN": 2.182}, "mean Al–O bond, in Å": {"r²SCAN": 1.778}, "mean Zn–O bond, in Å": {"r²SCAN": 2.013}, "mean number of bonds of In": {"r²SCAN": 5.48}, "mean number of bonds of Al": {"r²SCAN": 4.09}, "mean number of bonds of Zn": {"r²SCAN": 4.09}, "mean number of bonds of O": {"r²SCAN": 3.59}}, "ageing_in_r²SCAN": {"trials": 330, "distinct_lower_forms_found,_summed_over_their_rounds": 0, "lower_forms_taken": 0, "each_cell's_fall_in_energy_eV": [0.0], "like_trials_afterwards_at_random_sites": 24, "falls_of_over_0.04_eV_in_those": []}, "note_on_the_runs": "A run of the ageing, or of its test, holds up to about 50 relaxations, of which only the longest gives the steps and atoms below. A figure in a warning there is one run's.", "run_times": ["anneals by molecular dynamics, and relaxations with a learned potential, and not DFT, 3 runs (154 atoms): 113 to 905 s each on one shared H100.", "r²SCAN relaxation of the atoms and the volume, in our DFT code (154 atoms): 205 s on 16 vCPUs (Intel Xeon).", "rough r²SCAN relaxations that age the cell, in our DFT code, 110 runs (153 to 155 atoms): 187 to 1,507 s each on 8 vCPUs (AMD EPYC, Intel Xeon).", "permittivities by perturbation theory, in r²SCAN and then DD-PBE0, in our DFT code (154 atoms): 73 s on one H100.", "single points in r²SCAN, TASK, HSE06, HISS, DD-PBE0, DD-RSH-CAM, with the search for lower states, in our DFT code (154 atoms): 154 s on one H100.", "effective masses by perturbation theory, in r²SCAN, TASK and HSE06, in our DFT code (154 atoms): 21 s on one H100.", "r²SCAN relaxations that test the cell's ageing, in our DFT code (155 atoms): 1,527 s on 16 vCPUs (AMD EPYC)."]}